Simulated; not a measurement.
{"step": "ZrHCl3* → ZrCl3* + H*", "face": "D0₂₃-ZrAl₃(110)", "about": "Part of a network of reactions for the thermal atomic layer deposition of ZrAl3 on itself. The slab was cut from the crystal at rev-vdW-DF2's lattice (a = 4.007, c = 17.296 Å), and is 8.6 Å thick, with its lowest 57% of atoms held and Al outermost. In rev-vdW-DF2 it had the lowest surface energy of 26 endings of 5 low-index faces that aren't polar, each in its smallest cell, at chemical potentials midway between those of the film's equilibria with its two neighbouring solids. In rev-vdW-DF2's tests of this slab with Cl, CO and an adatom, a finer k-mesh than the energies' moved an energy of adsorption by up to 0.03 eV (1.9%), a wider cell (where the site was the same) by 0.01 eV (0.7%), and more held layers by 0.05 eV (3.6%), where the percentages are of those energies' mean size. The film is taken to be this form of the crystal, though it may grow in another, or be amorphous.", "method": "Plane-wave PAW DFT in our DFT code. rev-vdW-DF2 made the structures and vibrations, from starts that learned potentials proposed, and r²SCAN+rVV10, optB88-vdW and RPBE are single points on those structures. optB88-vdW is close kin to rev-vdW-DF2, so their agreement shows little, and RPBE has no dispersion, so it binds large fragments too weakly. A star marks what is adsorbed. Each fragment is alone in its cell on a clean face, where a film that grows is crowded and rough. Energies are electronic, with no zero-point energy unless they say so. The slab is Al66Zr18, with its lowest 48 atoms held, in a cell of 1.47 nm² by 25 Å, with a dipole correction. Its k-mesh is 2×2 shifted for structures and 3×3 shifted for energies, which are extrapolated from a Gaussian smearing of 0.2 eV. Each energy had a search for lower electronic states. rev-vdW-DF2's also tested for a magnet, and the other methods have spin only where it found one. Wavenumbers are with the slab held still, so by the reduced mass the stretch of a bond to one of its atoms is too low, by up to about half where that atom is much the lighter. Reactants and products are each at their lowest found, and apart, from runs that aren't among those timed here. Atoms count as bonded within 1.22 times the sum of their covalent radii plus 0.1 Å, and hollows of different stacking aren't told apart.", "search": "The learned potential PET-MAD began 18 scans and 40 guesses with the bonds half made, and refined the lowest, which it also tried at 24 other places. Another learned potential climbed from 32 copies of the lowest tops. DFT tried 4 of the lowest paths, and a lower one may exist. Moves between sites and conformers are taken to be faster than the step. One calculator jumped between all these structures, which is the likely cause of any warning on its trajectory's energy.", "known_errors": ["Against 15 barriers of small molecules on Ru, Rh, Ir and NiAl, derived from measurements (three are those of functionals that match molecular beams, one of them RPBE), the mean absolute error was 0.41 eV (46% of the mean size) in rev-vdW-DF2, 0.50 (55%) in r²SCAN+rVV10, 0.35 (39%) in optB88-vdW and 0.16 (18%) in RPBE. On average rev-vdW-DF2 put the 7 from the gas 0.56 eV (77%) too low, the 5 splittings on the surface 0.29 eV (31%) too low and the 3 recombinations 0.28 eV (22%) too high. In rev-vdW-DF2, 29 differences between them of over 0.2 eV (0.87 on average) were 58% off, and 86% had the right sign. So rev-vdW-DF2 missed our pass mark (0.2 eV and 25%, with differences under 50% off and 85% right in sign). RPBE met it. Trends between faces are barely tested. No measured case had a halogen, a precursor or a large ligand, or was on Mo or a silicide.", "In all 26 whole reactions that were checked against tabulated enthalpies (of metal halides, carbonyls and RuO₄), all four methods put the way from the gaseous precursor to the film too far uphill, by a mean 1.6 to 1.9 eV a molecule (47% to 57% of the mean size). Their spread doesn't show this error, and how it's shared among the steps is unknown.", "A random 162 steps were searched again on PET-MAD alone, about three times as hard and from another seed. In rev-vdW-DF2 its top was over 0.1 eV lower (about 14% of a typical barrier) in 24, and that much higher in 11. Only 10 of the lower ones were converged saddles that lead to the products, and those were at most 0.5 eV lower.", "As a test of the program alone, VASP made r²SCAN+rVV10 single points on the same structures for 1099 steps of smaller fragments without spin. Its barriers differed from our DFT code's by a mean 0.004 eV (0.6% of their mean size), and by at most 0.03."], "outcome": "The top is a saddle that was converged on DFT's forces, with a negative curvature along its mode. DFT relaxations from its two sides gave the structures before and after it. Those could stop at 0.05 eV/Å, so either may be a shelf and no true minimum.", "top_above_the_reactants_eV": {"rev-vdW-DF2": 0.72, "r²SCAN+rVV10": 0.78, "optB88-vdW": 0.74, "RPBE": 0.61, "range": "0.17 eV, 24% of their mean size (0.06 eV without RPBE)"}, "reaction_energy_eV": {"rev-vdW-DF2": 0.53, "r²SCAN+rVV10": 0.6, "optB88-vdW": 0.55, "RPBE": 0.48, "range": "0.12 eV, 22% of their mean size (0.07 eV without RPBE)", "signs": "agree"}, "rates": {"about": "By transition-state theory, at kT/h over the highest in free energy of the top and the two sides, with no tunnelling, diffusion or count of equivalent paths. Where two fragments meet, a constant is per site, and is to be multiplied by both coverages. The adsorbate's atoms vibrate harmonically on a rigid slab, with imaginary modes and those under 50 cm⁻¹ raised to that, which understates the entropy of what is loosely bound.", "°C": [200, 300, 400], "forward": {"rev-vdW-DF2_zero_point_change_to_the_top_eV": -0.05, "rev-vdW-DF2_prefactor_over_the_top_at_300_°C_per_s": "3.9e+13", "log10_rate_constant_per_s": {"rev-vdW-DF2": [6.4, 7.7, 8.6], "r²SCAN+rVV10": [5.7, 7.1, 8.1], "optB88-vdW": [6.2, 7.5, 8.5], "RPBE": [7.5, 8.6, 9.4], "range": [1.8, 1.5, 1.3], "range_without_RPBE": [0.7, 0.6, 0.5]}}, "backward": {"rev-vdW-DF2_zero_point_change_to_the_top_eV": -0.01, "rev-vdW-DF2_prefactor_over_the_top_at_300_°C_per_s": "1.3e+13", "log10_rate_constant_per_s": {"rev-vdW-DF2": [11.2, 11.6, 11.8], "r²SCAN+rVV10": [11.3, 11.6, 11.9], "optB88-vdW": [11.2, 11.6, 11.8], "RPBE": [11.8, 12.1, 12.2], "range": [0.6, 0.5, 0.4], "range_without_RPBE": [0.1, 0.0, 0.1]}}}, "in_rev-vdW-DF2": {"apart": {"ZrHCl3*": "Zr to 4 Al and 1 Zr; Cl to 1 Al (×3); H to 1 Al", "ZrCl3*": "Zr to 4 Al and 1 Zr; Cl to 1 Al (×3)", "H*": "H to 2 Al"}, "along_the_path": {"before": {"eV_against_the_top_on_the_structures_mesh": -0.05, "parting_Zr1–H5_Å": 2.19, "bonded": "Zr to 5 Al; Cl to 1 Al (×2); H to 1 Al and 1 Zr"}, "top": {"eV_against_the_top_on_the_structures_mesh": 0.0, "parting_Zr1–H5_Å": 2.72, "bonded": "Zr to 5 Al; Cl to 1 Al (×2); H to 1 Al and 1 Zr"}, "after": {"eV_against_the_top_on_the_structures_mesh": -0.16, "parting_Zr1–H5_Å": 3.89, "bonded": "Zr to 5 Al; Cl to 1 Al (×2); H to 1 Al and 1 Zr"}}, "at_the_top": {"bonds_to_the_slab_Å": {"Zr1–Al(s)": [2.86, 2.9, 2.99, 3.11, 3.12], "Cl2–Al(s)": [2.41], "Cl4–Al(s)": [2.42], "H5–Al(s)": [1.83], "H5–Zr(s)": [1.98]}, "own_bonds_Å": {"Zr1–Cl2": 2.58, "Zr1–Cl3": 2.36, "Zr1–Cl4": 2.56}, "bader_charge_e": -1.25, "bader_charges_e": {"Zr1": 1.61, "Cl2": -0.75, "Cl3": -0.61, "Cl4": -0.77, "H5": -0.72}, "work_function_eV": {"clean": 4.21, "with_it": 4.66}, "d_band_centre_of_the_bonded_atoms_when_clean_eV": 1.24, "largest_move_of_a_slab_atom_Å": 0.34, "wavenumbers_cm-1": "270i 38 58 61 71 103 109 126 140 154 252 266 356 925 1407", "structure_Å": "Zr1 0.00 0.00 1.41; Cl2 -0.33 2.28 2.57; Cl3 -1.17 -1.43 2.87; Cl4 2.43 -0.09 2.21; H5 1.22 2.21 0.41; Al(s) 0.06 -0.02 -1.44; Al(s) -2.46 0.56 -0.02; Al(s) -0.54 2.68 0.20; Al(s) 0.64 -2.54 -0.26; Al(s) 2.64 -0.52 -0.16; Zr(s) 1.94 2.09 -1.43"}}, "run_times": ["a search for a fragment's poses with the learned potential PET-MAD (89 atoms): 507 s on 16 vCPUs (AMD EPYC).", "a search for a step's saddles with the learned potential PET-MAD (89 atoms): 677 s on 16 vCPUs (Intel Xeon).", "rev-vdW-DF2 search for a saddle and its ends in our DFT code, with the learned potential PET-MAD choosing the steps, 2 runs (89 atoms): 383 to 1,142 s each on 16 vCPUs (AMD EPYC, Intel Xeon).", "rev-vdW-DF2 relaxation of a slab in our DFT code (84 atoms): 34 s on 16 vCPUs (Intel Xeon).", "rev-vdW-DF2 single point on a slab in our DFT code, with a search for lower electronic states, 3 runs (84 to 89 atoms): 63 to 437 s each on 16 vCPUs (AMD EPYC, Intel Xeon).", "r²SCAN+rVV10 single point on a slab in our DFT code, with a search for lower electronic states, 2 runs (84 to 89 atoms): 99 to 103 s each on 16 vCPUs (AMD EPYC).", "optB88-vdW single point on a slab in our DFT code, with a search for lower electronic states, 2 runs (84 to 89 atoms): 56 to 62 s each on 16 vCPUs (AMD EPYC, Intel Xeon).", "RPBE single point on a slab in our DFT code, with a search for lower electronic states, 2 runs (84 to 89 atoms): 31 to 96 s each on 16 vCPUs (AMD EPYC, Intel Xeon).", "searches for saddles and their ends with a learned potential, and not DFT (89 atoms): 12 s on one shared H100.", "rev-vdW-DF2 force constants of an adsorbate by finite differences in our DFT code (89 atoms): 647 s on 16 vCPUs (Intel Xeon)."]}